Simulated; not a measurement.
{"material": "amorphous Zn₇₇In₁₃W₁₀ oxide", "family": "amorphous oxide semiconductors", "design": {"base": "Zn", "second": "In", "second_percent": 13, "third": "W", "third_percent": 10, "fourth": null, "fourth_percent": 0}, "nominal_atomic_percent": {"In": 5.74, "O": 55.85, "W": 4.42, "Zn": 34.0}, "method": "The learned potential PET-MAD-S 1.6 cooled 6 melts of about 99 atoms (starting temperature 2300 to 2700 K) at 50 to 59 K/ps, with its pressure corrected to DFT's, to 45% of their starting temperature, and then to 300 K in a few ps. r²SCAN+rVV10 then relaxed each glass's atoms and volume at 0 K. Springs kept the hot anions from pairing. So fast a quench leaves more disorder than a real glass has, and the composition may really crystallise or unmix. VASP then calculated the cells in r²SCAN+rVV10 at one k-point, without spin. A cell counts as relaxed if no force is over 0.15 eV/Å. A learned potential proposes how the ions follow a strain or a field, and directions in which it slides are pinned. That can leave one cell's modulus a fifth too high. The moduli are Voigt's averages, an upper bound. Neighbours are counted within 1.32 times the cation's usual distance to its three nearest anions, and their means are over the cations. The mean bond length averages each kind of bond's median. The formation energy is from the elements' crystals and molecules, whose runs had their own cutoff and k-meshes, with no correction. The electrons' responses are plain r²SCAN's. ε∞ is from our DFT code, by perturbation theory on a 3×3×3 mesh, with the cells as VASP had relaxed them. The ions' part of κ is VASP's, with Born charges from a finite field at one k-point. The spectrum is VASP's, of independent electrons on a 3×3×3 mesh, with the empty bands raised by HSE06's shift. Tauc's line is fitted where α is 30,000 to 200,000 per cm, and no gap is given where it ends well below the cells' lowest transitions. The index is at 633 nm, from our DFT code's ε∞, with that spectrum's dispersion.", "check_against_measurements": {"summary": "Against measurements on dense films and bulk glasses of oxides and oxynitrides, this method's mean error, and its root-mean-square error in a change, were: density 1% low and 5% (45 cases); Young's modulus 18% low and 21% (29 cases); index 1% high and 3% (34 cases); dielectric constant κ 3% low and 37% (76 cases); Tauc gap 13% low and 23% (31 cases, and 1 with no value). Over amorphous materials of all sorts, they were 1% high and 2% for 50 bond lengths, and 1% high and 13% for 53 coordination numbers. No formation energy or thermal conductivity was compared. Those cases had ε∞ from VASP's finite field at one k-point, so the index and κ with our DFT code's ε∞ haven't been compared with measurements.", "properties": {"density": {"bar": "met", "least_change_taken_as_resolved": "12%"}, "Young's modulus": {"bar": "missed, with an error in a change of 21% (23% among films), against a bar of 11% and 64% for predicting no change", "least_change_taken_as_resolved": "26%"}, "refractive index": {"bar": "missed, with an error in a change of 4.1% among films, against a bar of 3.5% and 19% for predicting no change", "least_change_taken_as_resolved": "7%"}, "dielectric constant κ": {"bar": "missed, with an error in a change of 37% (45% among films), against a bar of 15% and 90% for predicting no change", "least_change_taken_as_resolved": "57%"}, "mean bond length": {"bar": "missed, with an error in a change of 2.7% among films, against a bar of 2% and 22% for predicting no change", "least_change_taken_as_resolved": "4%"}, "mean coordination number": {"bar": "missed, with an error in a change of 13% (15% among films), against a bar of 10% and 69% for predicting no change", "least_change_taken_as_resolved": "17%"}}}, "density_g_per_cm3": {"mean": 6.215, "standard_error": 0.023, "cells": 6}, "youngs_modulus_gpa": {"mean": 93.4, "standard_error": 2.246, "cells": 6}, "refractive_index": {"mean": 2.141, "standard_error": 0.007, "cells": 4}, "static_dielectric_constant": {"mean": 15.039, "standard_error": 0.704, "cells": 4}, "mean_coordination": {"mean": 4.519, "standard_error": 0.025, "cells": 6}, "mean_bond_length_angstrom": {"mean": 1.999, "standard_error": 0.003, "cells": 6}, "formation_energy_ev_per_atom": {"mean": -1.715, "standard_error": 0.006, "cells": 6}, "reuss_lower_bound_on_youngs_modulus_gpa": 86.69, "neighbours": {"In": {"O": {"number": 5.618, "median_distance_angstrom": 2.15}}, "O": {"In": {"number": 0.577, "median_distance_angstrom": 2.15}, "W": {"number": 0.423, "median_distance_angstrom": 1.871}, "Zn": {"number": 2.577, "median_distance_angstrom": 1.986}}, "W": {"O": {"number": 5.385, "median_distance_angstrom": 1.871}}, "Zn": {"O": {"number": 4.223, "median_distance_angstrom": 1.986}}}, "notes_on_the_results": {"remarks": ["HSE06's highest filled and lowest empty levels at Γ, which may be a defect's, lie 2.79, 3.02, 2.81, 2.75 eV apart in the cells. It puts the six levels on each side of the gap 1.18 eV further apart, on average, than r²SCAN does.", "No Tauc gap is given, since the fitted line ends below the cells' lowest transitions.", "The cells' own indices are 2.158, 2.143, 2.138, 2.125, and those cells' mean density is 6.213 g/cm³."]}, "run_times": ["r²SCAN response to a field in our DFT code, 4 runs (99 to 103 atoms): 30 to 35 s each on one H100."]}